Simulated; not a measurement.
{"formula": "Ca2MoF8", "space_group": "C2/m", "property": "lattice thermal conductivity", "of": {"temperature_K": 300}, "method": {"name": "the phonons' Boltzmann equation with three-phonon, four-phonon and isotope scattering but none by spins, and wave-like tunnelling between branches, on forces from r²SCAN+U", "program": "The DFT code, phono3py 4.13 and FourPhonon 1.3, with our own scripts for the force constants", "known_error": "In our test of r²SCAN near 300 K on 7 crystals with such strongly damped phonons, it was typically a factor of 1.4 from the measured value, and mostly too low. None of those was a metal or a magnet, or held hydrogen."}, "notes": ["The crystal is taken as perfectly ordered, and any mixing of its elements on one kind of site, as in a solid solution, would usually lower the conductivity, and greatly if their masses differ widely.", "The conductivity is a mean over directions, for the perfect lattice as it is at 0 K, whether or not that survives to this temperature.", "The force constants were fitted to the forces in 128 randomly displaced supercells, with Born charges found by perturbation theory with PBEsol+U, on the crystal as relaxed in that, with a U of 4.38 eV on Mo.", "The forces are those of the ferromagnetic state that was calculated, at 0 K. Heat that the spins carry is left out, and so is their scattering of phonons. That scattering would lower the lattice's part, above all where the spins are disordered. In our test at 300 K, MnF₂, MnO and MnTe, and NiO and Fe₂O₃ with a U, came out at 0.7 to 1.4 times their measured conductivities, but Cr₂O₃ at 3.4 times.", "The strongest bonds set the cubic forces' share, which says little of a loosely held atom.", "The carriers' medians are weighted by the heat that each mode carries, and that of the free path needn't be the product of the other two. These medians follow whichever modes still carry the heat, so more scattering can raise them.", "The carriers' speed along a direction is only its part that way, and the figures that name no direction are of the mean.", "Branches are counted from the lowest at each wavevector.", "The phonons' mesh has 910 wavevectors, and a listed mode's share of the heat is that of all its equivalent wavevectors together. The modes nearest Γ also stand for the longer waves that the mesh misses, so their shares, and those of the lowest frequencies, depend on the mesh.", "Tunnelling between branches is in the conductivity, and is left out of the shares of the heat and of the medians.", "An element's sites are numbered in the order in which the structure lists them.", "The heat capacity and the diffusivity too are the vibrations' alone.", "Wavevectors q are in the reciprocal axes of the conventional cell.", "The remaining notes are on the crystal's structure and ground state.", "The gap in r²SCAN+U may be too narrow, but a U on Mo or W can also open a gap in a crystal that is really a metal.", "r²SCAN+U can choose the wrong magnetic order, or give one to a crystal that really has none."], "caution": "Some of these results are doubtful; see the notes after them.", "structure": {"cell": {"a": 11.343, "b": 3.664, "c": 8.031, "beta": 105.85}, "sites": [["Ca", "4i", 0.2368, 0, 0.6888], ["Mo", "2a", 0, 0, 0], ["F", "4i", 0.0812, 0, 0.8103], ["F", "4i", 0.184, 0, 0.1275], ["F", "4i", 0.329, 0, 0.4687], ["F", "4i", 0.4497, 0, 0.8579]], "relaxed_in": "r²SCAN+U (U = 2.7 eV on Mo)", "starting_structure": "a calculated one from the Alexandria database"}, "values": {"conductivity_W_per_m_K": 2.9, "conductivity_by_axis_W_per_m_K": {"a": 2.2, "b": 4.5, "c": 2.1}, "isotopically_pure_conductivity_W_per_m_K": 2.9, "conductivity_in_100_nm_grains_W_per_m_K": 2.4, "conductivity_by_axis_within_one_100_nm_grain_W_per_m_K": {"a": 1.7, "b": 3.9, "c": 1.7}, "frequency_below_which_heat_is_carried_in_100_nm_grains_cm-1": {"50%": 61, "90%": 258}, "percent_of_heat_by_the_lowest_three_branches_in_100_nm_grains": 65, "lattice_thermal_diffusivity_mm2_per_s": 1.2, "isochoric_heat_capacity_MJ_per_m3_K": 2.38, "heat_carriers": {"median_free_path_nm": 15, "median_speed_km_per_s": 2.5, "median_lifetime_ps": 4.4, "percent_of_heat_capacity_that_carries_half_the_heat": 1.3}, "heat_carriers_along_the_best_direction": {"median_speed_km_per_s": 2.3, "median_lifetime_ps": 3.1, "percent_of_heat_capacity_that_carries_half_the_heat": 1.1}, "heat_carriers_along_the_worst_direction": {"median_speed_km_per_s": 1.8, "median_lifetime_ps": 9.9, "percent_of_heat_capacity_that_carries_half_the_heat": 0.32}, "frequency_below_which_heat_is_carried_cm-1": {"50%": 51, "90%": 206}, "percent_of_heat_by_frequency_cm-1": {"0 to 50": 48, "50 to 100": 27, "100 to 150": 9, "150 to 200": 6, "200 to 250": 2, "250 to 300": 2, "300 to 350": 2, "over 350": 4}, "percent_of_heat_by_branch": {"1": 33, "2": 21, "3": 18, "4": 5, "5": 4, "6": 2, "7 to 33": 17}, "modes_that_carry_the_most_heat": [{"branch": 1, "at": "q = (0, 1/13, 0)", "equivalent_wavevectors": 2, "frequency_cm-1": 14, "speed_km_per_s": 2.2, "lifetime_ps": 100, "percent_of_heat": 2.4}, {"branch": 3, "at": "q = (1/5, 0, 0)", "equivalent_wavevectors": 2, "frequency_cm-1": 26, "speed_km_per_s": 4.9, "lifetime_ps": 25, "percent_of_heat": 2.4}, {"branch": 2, "at": "q = (1/5, 0, 0)", "equivalent_wavevectors": 2, "frequency_cm-1": 15, "speed_km_per_s": 2.8, "lifetime_ps": 60, "percent_of_heat": 1.9}, {"branch": 1, "at": "q = (0, 0, 1/7)", "equivalent_wavevectors": 2, "frequency_cm-1": 12, "speed_km_per_s": 1.9, "lifetime_ps": 130, "percent_of_heat": 1.9}, {"branch": 1, "at": "q = (1/5, 0, 0)", "equivalent_wavevectors": 2, "frequency_cm-1": 13, "speed_km_per_s": 2.2, "lifetime_ps": 88, "percent_of_heat": 1.7}, {"branch": 1, "at": "q = (0, 1/13, 1/7)", "equivalent_wavevectors": 4, "frequency_cm-1": 22, "speed_km_per_s": 2.7, "lifetime_ps": 30, "percent_of_heat": 1.7}, {"branch": 2, "at": "q = (1/5, 0, −1/7)", "equivalent_wavevectors": 2, "frequency_cm-1": 13, "speed_km_per_s": 1.9, "lifetime_ps": 85, "percent_of_heat": 1.2}, {"branch": 3, "at": "q = (1/5, 1/13, 0)", "equivalent_wavevectors": 4, "frequency_cm-1": 50, "speed_km_per_s": 5.9, "lifetime_ps": 4.5, "percent_of_heat": 1.2}], "heat_capacity_weighted_anharmonic_linewidth_percent_of_frequency": 5.4, "cubic_forces_at_classical_thermal_displacements_percent_of_harmonic": 18, "four_phonon_percent_of_heat_carrying_phonons_scattering": 10, "tunnelling_percent_of_conductivity": 18}, "ground_state": {"method": "r²SCAN+U", "program": "dft", "energy_above_hull_meV_per_atom": 71, "magnetic_order": "ferromagnetic", "kind_of_order_is_decided_in_this_method": false}, "notes_on_the_results": {"notes": ["The conductivity would be 9% higher without four-phonon scattering, and unchanged in the relaxation-time approximation.", "Our own correction for the longest sound waves, which phono3py's mesh samples poorly, gives 9% of the conductivity.", "The grains' walls are taken to scatter every phonon. The conductivity in grains includes 0.53 W/(m K) of tunnelling, which was calculated again with the walls' scattering added to the modes' widths. The values by axis within one grain include tunnelling.", "Tunnelling isn't calculated again for the mean values without four-phonon scattering and with one isotope of each element, but is held at 0.52 W/(m K).", "By the fitted force constants, the lowest optical mode at Γ is 90 cm⁻¹, with 93% of its kinetic energy on F (45% on F1 and 34% on F2); and the lowest mode of the waves that double the cell, at q = (1, 0, 1/2), is 29 cm⁻¹, with 47% of its kinetic energy on F (14% on F3 and 13% on F4), 33% on Mo and 20% on Ca. Under 40 cm⁻¹ the fit can be off by tens of cm⁻¹, and can hide a weak instability. A mode can be low because its atoms are heavy, so these shares needn't show which atom is held most loosely.", "At 300 K its phonons are strongly damped. Heat then also shifts their frequencies, which is left out, and can change the value by a third or more.", "A separate calculation of its harmonic spectrum, by frozen waves, found no imaginary mode at its own wavevectors.", "The remaining notes are on the crystal's structure and ground state.", "The magnetic order is undecided, since the lowest states are too close to rank with confidence.", "The gap depends on the order: in r²SCAN+U and on the same k-points, another state, with opposed spins and no net moment, has a gap that is 0.07 eV wider.", "A U works against bonds between atoms of Mo or W, and favours moments in their place. In this crystal, atoms of Mo or W have moments, and their polyhedra share edges or faces. Not all such neighbours really bond. But if these do, their moments, their couplings and the gap may be false, and a form with shorter bonds may be more stable."]}, "run_times": {"this_property": ["Drawing of randomly displaced supercells: 2 s on 4 vCPUs (AMD EPYC).", "r²SCAN+U single point, 96 runs (spin-polarised): from 10 s (55 atoms, 4 k-points) to 35 s (55 atoms, 8 k-points) on 16 vCPUs, summing to 34 min.", "r²SCAN+U single point, 36 runs (spin-polarised): from 26 s to 61 s (both of those: 33 atoms, 2×2×2 k-mesh) on 4 vCPUs, summing to 22 min.", "PBEsol+U single point, 5 runs (11 atoms, spin-polarised): from 6 s (30 k-points, light settings) to 18 s (81 k-points) on 4 vCPUs, summing to 66 s.", "PBEsol+U search for the lowest filling of the orbitals, 2 runs (11 atoms, 16 k-points, spin-polarised, light settings): 9 to 27 s each on 4 vCPUs (Intel Xeon).", "PBEsol+U relaxation (11 atoms, 81 k-points, spin-polarised, 6 steps): 10 s on 16 vCPUs (Intel Xeon).", "PBEsol+U single point with band energies, 2 runs (11 atoms, 240 k-points, spin-polarised): 9 s (bands at 31 k-points) and 11 s (bands at 134 k-points) on 16 vCPUs (Intel Xeon).", "PBEsol+U DFPT permittivity and Born charges with their ground state (11 atoms, 108 k-points, further k-points of its own for the field's response, spin-polarised): 31 s on 16 vCPUs (Intel Xeon).", "phono3py and FourPhonon, phonon Boltzmann transport with three-phonon scattering and randomly sampled four-phonon processes, after a fit of force constants to given forces (11 atoms, 910 three-phonon q-points): 7.2 min on 16 vCPUs (AMD EPYC).", "Together these used 13 vCPU-hours."]}}